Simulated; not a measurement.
{"molecule": "ZrHF2", "what": "The cross section and rate for the ionisation of difluorohydridozirconium by electrons, with its polarisability, in the gas", "formula": "HF2Zr", "about": "Each species is calculated as one molecule in vacuum, in its lowest form found. Molecules are chosen to fill series, and some have never been made.", "series": ["The ions of MHF2, in the gas", "The ions of ZrF2X, in the gas", "The ions of ZrHₙF2, in the gas", "The ions of ZrH₃₋ₙFₙ, in the gas", "The ions of ZrHFₙ, in the gas"], "method": {"structure": "The lowest form found of the neutral, a doublet, from starts that the learned potential OrbMol-v2 proposed. It was relaxed in ωB97X-D3(BJ), in PySCF.", "cross_section": "The binary-encounter-Bethe (BEB) model of Kim and Rudd (Phys. Rev. A 50, 3954), a formula with no fitted constant, on the binding and kinetic energies of Hartree–Fock orbitals from PySCF 2.15.1. Those are in def2-TZVP. The level with the largest share (99%) of the orbital that ωB97X-D3(BJ)'s ion lacks is moved to ωB97M-V's vertical ionisation energy, as is any that lies above that, and the others keep Hartree–Fock's energies, which are often too deep. The rates depend strongly on those levels, so they're rougher than the peak. It's the total over all the ions that a collision gives, but leaves out excitation followed by autoionisation. Orbitals of like energies are listed together. Atoms beyond Ne have that basis uncontracted, and SBKJC core potentials, after Huo and Kim (Chem. Phys. Lett. 319, 576). Ionisation from those cores is left out.", "on_G₀W₀'s_levels": "The same sum, on ωB97X-D3(BJ)'s orbitals in that basis, with their binding energies from PySCF's G₀W₀ (density-fitted, by analytic continuation), and with no level moved. Each estimates a band of the photoelectron spectrum, without spin–orbit coupling, though beyond about 20 eV a real band often breaks up into satellites. Levels that DFT puts deeper than 40 eV only keep DFT's energies, and are marked so. A level's make-up is Löwdin's, in the free atoms' orbitals. Each spin has levels of its own, which only roughly stand for the ion's multiplets.", "dipole_and_polarisability": "ωB97M-V without its VV10 term, in PySCF, with all electrons in x2c-TZVPPall and diffuse functions. The polarisability is the electronic part alone, from the dipole in small static fields."}, "checks_against_measurements": ["On 1 measured peak cross section of a transition metal's compound, BEB on Hartree–Fock's levels is off by 0.30 Å² (2.0%), but that is too few to judge. BEB on G₀W₀'s levels is off by 9.7%.", "The rates, and the cross sections away from the peak, aren't checked.", "On 23 measured first photoelectron bands of transition metals' compounds (mostly closed shells), G₀W₀ is off by a mean of 0.25 eV (2.6%) and at most 0.7 eV, which passes the limit of 5% that was set beforehand. Their deeper levels aren't checked.", "On 16 measured polarisabilities (of hydrides, halides, three metallocenes and OsO4), ωB97M-V is off by a mean of 0.31 Å³ (3.6%), which passes the limit of 6% that was set beforehand, as do its trends. It had no case like this one, so this counts as unchecked."], "vertical_ionisation_energy_eV": {"ωB97M-V": 8.04, "PBE0-D3(BJ)": 8.11, "r²SCAN-D4": 8.06, "B2GP-PLYP-D3(BJ)": 8.09, "CCSD(T)": 8.08}, "Hartree–Fock_orbitals_[binding_eV,kinetic_eV,electrons]": [[8.9, 29.5, 1, "moved to the ionisation energy"], [11.7, 17.7, 1], [11.7, 20.4, 1], [16.9, 82.4, 4], [17.2, 79.1, 4], [17.7, 80.6, 2], [18.2, 80.3, 2], [39.2, 85.2, 2], [40.3, 76.4, 1], [40.7, 86.6, 1], [41.3, 42.1, 1], [43.2, 40.5, 1], [43.4, 71.1, 1], [43.9, 60.8, 1], [45.1, 63.8, 2], [69.8, 27.7, 2], [714.7, 1013.4, 4]], "BEB_cross_section_Å²": {"10 eV": 0.234, "12 eV": 0.494, "15 eV": 1.12, "20 eV": 2.2, "30 eV": 4.07, "50 eV": 5.67, "70 eV": 6.26, "100 eV": 6.39, "200 eV": 5.5, "500 eV": 3.48, "1000 eV": 2.18}, "its_peak": {"eV": 92, "Å²": 6.4}, "BEB_rate_coefficient_for_Maxwellian_electrons_m³_per_s": {"kT = 2 eV": {"value": 2.8e-16, "with_the_methods'_highest_and_lowest_ionisation_energies": [2.7e-16, 2.8e-16]}, "kT = 3 eV": {"value": 1.7e-15, "with_the_methods'_highest_and_lowest_ionisation_energies": [1.6e-15, 1.7e-15]}, "kT = 5 eV": {"value": 9e-15, "with_the_methods'_highest_and_lowest_ionisation_energies": [8.9e-15, 9e-15]}, "kT = 10 eV": {"value": 4.3e-14, "with_the_methods'_highest_and_lowest_ionisation_energies": [4.2e-14, 4.3e-14]}}, "on_G₀W₀'s_levels": {"G₀W₀_levels_[binding_eV,kinetic_eV,electrons,make-up]": [[8.0, 29.8, 1, "66% Zr 4d, 29% Zr 5s"], [11.0, 20.4, 2, "64% H 1s"], [14.9, 83.8, 4, "97% F 2p"], [15.2, 79.3, 4, "90% F 2p"], [15.6, 80.8, 2, "86% F 2p"], [16.0, 80.2, 2, "87% F 2p"], [34.4, 101.0, 2, "76% F 2s, 20% Zr 4p"], [35.5, 102.9, 2, "80% F 2s"], [37.8, 41.7, 1, "100% Zr 4p"], [38.8, 40.9, 1, "100% Zr 4p"], [38.9, 45.7, 2, "87% Zr 4p"], [39.9, 49.3, 2, "76% Zr 4p"], [61.8, 27.8, 2, "98% Zr 4s", "DFT's"], [673.4, 1012.9, 4, "100% F 1s", "DFT's"]], "BEB_cross_section_Å²": {"8 eV": 0.0036, "10 eV": 0.247, "12 eV": 0.602, "15 eV": 1.27, "20 eV": 2.82, "30 eV": 4.89, "50 eV": 6.7, "70 eV": 7.32, "100 eV": 7.41, "200 eV": 6.31, "500 eV": 3.96, "1000 eV": 2.47}, "its_peak": {"eV": 88, "Å²": 7.44}, "BEB_rate_coefficient_for_Maxwellian_electrons_m³_per_s": {"kT = 2 eV": 3.2e-16, "kT = 3 eV": 2e-15, "kT = 5 eV": 1.1e-14, "kT = 10 eV": 5.2e-14}, "agreement": "Its first level, at 7.97 eV, is 1% below ωB97M-V's vertical ionisation energy. Its peak is 16% above that on Hartree–Fock's levels, and its rate at kT = 3 eV is 19% above theirs."}, "in_ωB97M-V": {"dipole_moment_D": 0.16, "mean_polarisability_Å³": 7.59}, "atoms_in_ωB97X-D3(BJ)_Å": "Zr 0.000 0.000 0.000; H 0.411 -1.824 0.140; F -1.757 0.470 -0.582; F 1.332 1.255 0.547", "run_times": ["ωB97X-D3(BJ) relaxations of a neutral species, with its vibrations, and its single points in four functionals and with spin–orbit coupling, and its ions at that structure, its Hartree–Fock orbitals and its dipole in small fields, in PySCF (4 atoms): 468 s on 4 vCPUs (AMD EPYC).", "ωB97X-D3(BJ) single points of a neutral and its cation, with the neutral's Hartree–Fock orbitals and G0W0 levels, in PySCF (4 atoms): 19 s on 4 vCPUs (Intel Xeon)."]}